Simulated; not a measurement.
{"formula": "Ag6SF5", "space_group": "C2/m", "property": "magnetic ground state among collinear orders", "method": {"name": "r²SCAN", "program": "dft", "known_error": "On oxides and halides that come out as metals without a U in our tests, it told rightly whether a magnet has a net moment or is an antiferromagnet in 25 of 44, and gave moments to 32 of 38 that have no magnetic order. Its competing phases and elements may have used any of our builds. Put on one zero, their energies agreed within 0.13 meV per atom in nine of ten, but about one magnetic run in fifty ended in another state."}, "values": {"magnetic_order": "none", "kind_of_order_is_decided_in_this_method": true, "net_moment_μB_per_formula_unit": 0.0}, "structure": {"cell": {"a": 6.249, "b": 11.392, "c": 5.399, "beta": 110.13}, "sites": [["Ag", "4i", 0.2323, 0, 0.7047], ["Ag", "8j", 0.2385, 0.164, 0.2324], ["S", "2a", 0, 0, 0], ["F", "2d", 0, 0.5, 0.5], ["F", "4g", 0, 0.3459, 0], ["F", "4h", 0, 0.2086, 0.5]], "relaxed_in": "r²SCAN", "starting_structure": "a calculated one from the Alexandria database"}, "ground_state": {"method": "r²SCAN", "program": "dft", "energy_above_hull_meV_per_atom": 17}, "notes_on_the_results": {"notes": ["No lower state came from starting with parallel or opposed spins.", "The ground state's Fermi level lies about 0.3 eV below a gap of about 0.3 eV, with 1 hole between them for every 12 atoms."]}}